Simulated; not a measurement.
{"material": "Pm-3m SmRh(110) on Pmn2₁ WTe₂(001)", "family": "joints between two conductors", "design": {"substrate": "WTe2", "film": "SmRh", "fit": 1}, "method": "One abrupt interface between two stoichiometric slabs in vacuum, at 0 K, with the film strained to the substrate. Indices are on the axes of each space group's standard setting. Each crystal was relaxed beforehand in r²SCAN+rVV10 in VASP. The learned potential PET-MAD ranked its faces and endings, and with D3 chose the arrangement, and but for magnetic metals and some other magnets set the film's thinning and inner displacements and each slab's far face, which DFT holds as they are. r²SCAN+rVV10 in our DFT code (PAW, 480 eV, dipole correction) relaxed up to 6 Å on each side of the interface, and the same atoms of each slab alone, for up to three pairs of endings. The values are those of the pair with the highest work of separation less the cost of its two cuts, which is the potential's less what the bare slabs gain in DFT.", "check_against_measurements": {"summary": "The works were compared with published values for 30 pairs. The 6 pairs of solid elements, whose values rest on estimated surface energies, were 0.27 J/m² off (root mean square), but the 24 of a metal on a carbide, nitride or boride, mostly measured as liquid drops and then raised by 28% (the median by which the solid metals' calculated surface energies exceed their liquids' measured surface tensions), were 1.3 J/m² too high on average, and their differences hardly beat predicting none (1.15 against 1.26 J/m²). The work functions of 41 faces, nearly all of elements, were 0.31 eV off, and 0.11 eV too low on average. Works between other compounds, and the distance, are unchecked. About a fifth of the library was added after this comparison: most of its magnets, ordered alloys and semimetals, every crystal of over 24 atoms, and those with Pr, Nd or a noble gas.", "properties": {"work of separation": {"bar": "missed, with an error in a change of 1.18 J/m², against a bar of 0.45 and 1.44 for predicting no change", "least_change_taken_as_resolved": "1.45 J/m²"}, "contact potential": {"bar": "missed, with an error in a change of 0.41 eV, against a bar of 0.30 and 0.82 for predicting no change", "least_change_taken_as_resolved": "0.45 eV"}}}, "known_limit": "Where our DFT code holds a lanthanide's 4f shell in the core, it uses pslibrary's PAW files with an added f projector. That projector was set by agreement with VASP, so a repeat in VASP isn't wholly independent.", "warnings": ["The 4f electrons of Sm are held in the core, as for a trivalent atom, by pslibrary's PAW files with an added f projector that was set by agreement with VASP.", "Nothing tests whether the two crystals would react, or whether this interface could be grown. Other faces, endings or oxygen contents can give very different values."], "caution": "Some of these results are doubtful; see the notes after them.", "substrate": {"formula": "WTe2", "space_group": "Pmn2_1", "lattice_lengths_A": [3.497, 6.279, 14.387], "face": "(001)", "cells_in_the_ending": 1, "outer_planes_before_relaxing": "Te, Te at 0.6 Å, W₂ at 2.1 Å", "bare_work_function_eV": 4.65}, "film": {"formula": "SmRh", "space_group": "Pm-3m", "lattice_lengths_A": [3.468, 3.468, 3.468], "face": "(110)", "cells_in_the_ending": 1, "outer_planes_before_relaxing": "SmRh, SmRh at 2.5 Å", "note": "The lattice lengths are the unstrained crystal's, and the bare levels the strained film's.", "bare_work_function_eV": 3.35}, "fit": "4 cells of SmRh(110) on 3 of WTe₂(001), with [001] along [100], in 65.9 Å² and 76 atoms; the film is strained by +0.8% and −4.0% in the plane and +1.9% along its normal", "values": {"work_of_separation_J_per_m2": 1.24, "shortest_distance_across_A": 2.66, "contact_potential_eV": -1.3}, "standard_errors": {}, "definitions": {"work_of_separation_J_per_m2": "The energy to part the interface into two relaxed slabs, with the film still strained.", "shortest_distance_across_A": "The shortest distance between an atom of the substrate and one of the film.", "contact_potential_eV": "The film's work function less the substrate's, on the bare faces that join."}, "search": ["the learned potential PET-MAD, with D3's dispersion, relaxed 32 placings, and has a work of separation of 1.57 J/m² for this one", "WTe₂ ends, before relaxing and in one cell of its face, in Te, Te at 0.6 Å, W₂ at 2.1 Å", "SmRh ends, before relaxing and in one cell of its face, in SmRh, SmRh at 2.5 Å", "the potential has no spin, and was given Y in place of Sm"], "other_endings": [], "bonding": "shortest distance across 2.66 Å (Rh–Te, the film's atom first); contacts within 1.17 times their covalent radii and 0.7 Å of both atoms' shortest: Rh–Te 4.6 per nm² at 2.66–2.76 Å, Sm–Te 12.1 per nm² at 3.11–3.45 Å", "structure": {"cell_A": [[3.497, 0.0, 0.0], [0.0, 18.838, 0.0], [0.0, 0.0, 38.4]], "symbols": "Te Te W W Te Te Te Te W W Te Te Te Te W W Te Te Te Te W W Te Te Te Te W W Te Te Te Te W W Te Te Sm Rh Sm Rh Sm Rh Sm Rh Sm Rh Sm Rh Sm Rh Sm Rh Sm Rh Sm Rh Sm Rh Sm Rh Sm Rh Sm Rh Sm Rh Sm Rh Sm Rh Sm Rh Sm Rh Sm Rh", "substrate_atoms": 36, "positions_from_the_learned_potential_A": [[1.76, 1.88, 7.51], [0.0, 4.99, 8.12], [0.01, 2.51, 9.48], [1.75, 0.27, 9.69], [1.74, 4.06, 11.05], [0.0, 0.9, 11.67], [3.49, 4.71, 14.82], [1.74, 1.43, 15.14], [1.74, 3.85, 16.69], [3.49, 6.07, 17.2], [3.49, 2.19, 18.04], [1.74, 5.05, 19.07], [1.76, 8.16, 7.51], [0.0, 11.27, 8.12], [0.01, 8.79, 9.48], [1.75, 6.55, 9.69], [1.74, 10.34, 11.05], [0.0, 7.17, 11.67], [3.49, 10.59, 15.04], [1.74, 7.67, 15.71], [1.74, 10.15, 17.07], [3.49, 12.41, 16.99], [3.49, 8.59, 18.75], [1.74, 12.16, 19.03], [1.76, 14.44, 7.51], [0.0, 17.55, 8.12], [0.01, 15.06, 9.48], [1.75, 12.83, 9.69], [1.74, 16.62, 11.05], [0.0, 13.45, 11.67], [3.49, 17.03, 14.49], [1.74, 13.82, 15.26], [1.74, 16.44, 16.47], [3.49, 18.65, 16.67], [3.49, 14.99, 18.04], [1.74, 18.04, 18.7], [3.49, 10.94, 30.89], [1.74, 8.58, 30.59], [3.49, 8.58, 28.41], [1.74, 10.94, 28.5], [3.49, 10.94, 26.03], [1.74, 8.58, 26.03], [3.49, 8.58, 23.7], [1.74, 10.93, 23.6], [3.49, 10.84, 21.24], [1.74, 8.58, 21.43], [3.49, 6.23, 30.89], [1.74, 3.87, 30.59], [3.49, 3.87, 28.41], [1.74, 6.23, 28.5], [3.49, 6.23, 26.03], [1.74, 3.87, 26.03], [3.49, 3.86, 23.65], [1.74, 6.24, 23.61], [3.49, 6.33, 21.23], [1.74, 3.82, 21.45], [3.49, 1.52, 30.89], [1.74, 18.0, 30.59], [3.49, 18.0, 28.41], [1.74, 1.52, 28.5], [3.49, 1.52, 26.03], [1.74, 18.0, 26.03], [3.49, 18.0, 23.61], [1.74, 1.52, 23.53], [3.48, 1.55, 21.08], [1.74, 18.0, 21.34], [3.49, 15.65, 30.89], [1.74, 13.29, 30.59], [3.49, 13.29, 28.41], [1.74, 15.65, 28.5], [3.49, 15.65, 26.03], [1.74, 13.29, 26.03], [3.49, 13.31, 23.65], [1.74, 15.65, 23.53], [3.49, 15.62, 21.08], [1.74, 13.33, 21.44]], "relaxed_positions_A": [[1.76, 1.88, 7.51], [0.0, 4.99, 8.12], [0.01, 2.51, 9.48], [1.75, 0.27, 9.69], [1.74, 4.06, 11.05], [0.0, 0.9, 11.67], [3.49, 4.69, 14.78], [1.74, 1.42, 15.11], [1.74, 3.85, 16.66], [3.49, 6.08, 17.13], [3.49, 2.2, 18.01], [1.74, 5.08, 19.02], [1.76, 8.16, 7.51], [0.0, 11.27, 8.12], [0.01, 8.79, 9.48], [1.75, 6.55, 9.69], [1.74, 10.34, 11.05], [0.0, 7.17, 11.67], [3.49, 10.59, 14.97], [1.74, 7.66, 15.66], [1.74, 10.17, 17.01], [3.49, 12.43, 16.92], [3.49, 8.62, 18.63], [1.74, 12.19, 18.96], [1.76, 14.44, 7.51], [0.0, 17.55, 8.12], [0.01, 15.06, 9.48], [1.75, 12.83, 9.69], [1.74, 16.62, 11.05], [0.0, 13.45, 11.67], [3.49, 17.03, 14.47], [1.74, 13.85, 15.21], [1.74, 16.44, 16.46], [3.49, 18.65, 16.64], [3.49, 14.99, 18.0], [1.74, 18.06, 18.67], [3.49, 10.9, 31.12], [1.74, 8.54, 30.82], [3.49, 8.54, 28.64], [1.74, 10.89, 28.72], [3.49, 10.9, 26.26], [1.74, 8.54, 26.26], [3.49, 8.55, 23.89], [1.74, 10.92, 23.72], [3.49, 10.74, 21.22], [1.74, 8.58, 21.65], [3.49, 6.19, 31.12], [1.74, 3.83, 30.82], [3.49, 3.83, 28.64], [1.74, 6.19, 28.72], [3.49, 6.19, 26.26], [1.74, 3.83, 26.26], [3.49, 3.85, 23.75], [1.74, 6.19, 23.74], [3.49, 6.37, 21.24], [1.74, 3.77, 21.46], [3.49, 1.48, 31.12], [1.74, 17.96, 30.82], [3.49, 17.96, 28.64], [1.74, 1.48, 28.72], [3.49, 1.48, 26.26], [1.74, 17.96, 26.26], [3.49, 17.97, 23.73], [1.74, 1.49, 23.66], [3.49, 1.53, 21.1], [1.74, 17.99, 21.32], [3.49, 15.61, 31.12], [1.74, 13.25, 30.82], [3.49, 13.25, 28.64], [1.74, 15.6, 28.72], [3.49, 15.61, 26.26], [1.74, 13.25, 26.26], [3.49, 13.25, 23.75], [1.74, 15.6, 23.65], [3.49, 15.61, 21.11], [1.74, 13.34, 21.42]], "largest_force_eV_per_A": 0.019}, "notes_on_the_results": {"warnings": ["WTe₂ has few states at its Fermi level, which its faces, strain or doping can therefore move, and it's calculated without spin–orbit coupling."]}, "run_times": ["structure search with the learned potential PET-MAD and D3 (76 atoms): 73 s on 16 vCPUs (Intel Xeon).", "r²SCAN+rVV10 relaxation of a slab in our DFT code, 3 runs (36 to 76 atoms): 45 to 275 s each on 16 vCPUs (AMD EPYC).", "r²SCAN+rVV10 single point of a slab in our DFT code (76 atoms): 290 s on 60 vCPUs (AMD EPYC).", "r²SCAN+rVV10 single point of a slab in our DFT code, 2 runs (36 to 40 atoms): 61 to 178 s each on 16 vCPUs (AMD EPYC, Intel Xeon)."]}